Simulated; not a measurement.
{"formula": "InSb", "space_group": "F-43m", "property": "point defect", "of": {"defect": "interstitial Cr"}, "method": {"name": "r²SCAN+rVV10 supercell at one k-point, searched from several starting structures in PBEsol, corrected for its size, and set against HSE06's band edges, with the energies of the states that are stable or nearly so from a larger supercell of 128 atoms", "program": "VASP 6.6.1, with our DFT code for the band edges and the permittivity, and pydefect 0.10.1 for the correction", "known_error": "Twenty-nine levels of Ti to Cu, nearly all in tetrahedral semiconductors, were 0.2 eV from measured ones on average, but both in gaps of over 3.5 eV were 0.8 too high; formation energies were 0.5 eV off for Schottky and Frenkel pairs, nearly all in halides, and a like calculation of neutral oxygen vacancies was 0.8 eV off; those tests had no larger supercell. This method failed a later check on impurities in Ge, which was that check's only host with a gap under 1 eV. It missed 7 of 21 measured levels, and we allowed at most a fifth. With each missed one put at a band edge, it was off by 24% of the gap on average, and a guess of mid-gap by 23%. That leaves out 9 more, which it hadn't settled or hadn't been run for."}, "notes": ["Charges from +4 to −2 were calculated, in a supercell of 54 atoms whose images lie 13.8 Å apart. There, at one mean-value k-point, away from Γ, VASP relaxed 40 defect structures with PBEsol, and then, with r²SCAN+rVV10, the best at each charge that the defect held. A relaxation stops, often at its first step in the second functional, once it is predicted to gain under 4 meV more in the first or 8 meV in the second, and that gain is counted. One that runs out of steps may have up to 50 meV left. The size correction (after Kumagai and Oba) uses a static permittivity of 16.0, from our DFT code's perturbation theory with r²SCAN. That functional gives this crystal a direct gap of only 0.12 eV, so the permittivity is a rough one, from a coarse k-mesh that avoids the points of high symmetry.", "The remaining notes are on the crystal's structure and ground state.", "With spin–orbit coupling a gap in r²SCAN+rVV10 is usually too narrow, so it needn't be nearer the real one than the gap without."], "caution": "Some of these results are doubtful; see the notes after them.", "structure": {"cell": {"a": 6.521}, "sites": [["In", "4a", 0, 0, 0], ["Sb", "4c", 0.25, 0.25, 0.25]], "relaxed_in": "r²SCAN+rVV10", "starting_structure": "a measured one from the Crystallography Open Database"}, "values": {"host_band_gap_eV": 0.36, "stable_charges": [1, 0], "further_charges_may_be_stable": true, "transition_levels": [{"charges": "+1/0", "above_valence_band_eV": null, "below_conduction_band_eV": null}], "formation_energy_with_fermi_level_at_valence_band_top_eV": {"+3": 1.8, "+2": 1.15, "+1": 0.99, "0": null}, "formation_energy_with_fermi_level_in_mid_gap_eV": 1.17, "growth_for_these_energies": {"favours_the_defect": "most", "chemical_potentials_from_elements_at_0_K_eV": {"Cr": 0.0}, "in_equilibrium_with": ["elemental Cr"]}, "unpaired_electrons": {"+1": 5}}, "ground_state": {"method": "r²SCAN+rVV10", "program": "our DFT code", "energy_above_hull_meV_per_atom": 0, "magnetic_order": "none"}, "notes_on_the_results": {"notes": ["Aligned by the mean electrostatic potential, HSE06's valence-band top lies 0.13 eV below r²SCAN+rVV10's, and its conduction-band bottom 0.13 eV above r²SCAN+rVV10's, whose gap is 0.11 eV with the supercell's settings. Spin–orbit coupling is left out, and may narrow that gap by up to a few tenths of an eV. Unless it is said below, a deep level stays put while those edges move, so its depth changes by that edge's shift.", "With r²SCAN+rVV10, VASP also relaxed the states that are stable or nearly so in a larger supercell, of 128 atoms whose images lie 18.4 Å apart, and corrected them likewise. That changed their energies by +0.01 eV at +2 and −0.01 eV at +1. The results include those changes, while the structures and any other state's energy are the first cell's. Counting from the valence-band top, the first cell alone gave (+1/0) not settled.", "The level (+1/0) isn't given: a further electron may well be held like the one before it, but this method can't show how deeply. It isn't known whether the defect can turn negative.", "At a charge of +1, with five unpaired electrons and 96% of the atoms' spin on one Cr, it has 4 Sb at 2.84 to 2.88 Å and 6 In at 3.24 to 3.37 Å.", "Where Cr has a partly filled d or f shell, its levels are less sure, since r²SCAN misplaces such a shell. At a charge of +3 a state with five unpaired electrons lay lowest in PBEsol, but had some of its charge in a band. So the one that was kept, with three unpaired electrons, may be an excited state, and that charge more stable than it seems.", "These further numbers aren't settled. By r²SCAN+rVV10's own states, at +4, +3, +2, +1, 0, −1 and −2, (+1/0) lies 1.13 eV inside the conduction band. A carrier in a wide orbital is counted from its band edge there, and moves with it from r²SCAN to HSE06. The energy of so spread an electron depends on the cell. At its one k-point, the perfect crystal's lowest empty level lies 1.10 eV above the conduction-band bottom.", "These numbers aren't settled, and are only for information. With the Fermi level at the valence-band top, the formation energy came out at 1.35 eV or less at a charge of 0. A bound isn't a run's energy, but that of the next charge with a weakly bound carrier added.", "With the Fermi level at the valence-band top, the formation energy is 2.77 eV at a charge of +4, 4.81 eV at −1 and 5.59 eV at −2. By these runs those charges are never stable, and in a larger cell the defect may not keep them.", "At a charge of +3 and +2, where it isn't stable, the last carriers may be the band's own, which only so small a cell holds near the defect. Only its likeliest places were calculated, so a lower one may have been missed. Only the nearest neighbours are listed, so longer bonds may be left out.", "The functionals r²SCAN+rVV10, HSE06 and DD-RSH-CAM agree that this defect can turn positive (a donor level), and that it is stable at a charge of +1 and 0. A level counts here however deep it is, and needn't dope the crystal. Further charges may be stable in each. No level has a value in two of them. These results aren't independent: each hybrid starts from r²SCAN+rVV10's structures and spins and tries no other charge, and r²SCAN+rVV10 takes HSE06's band edges.", "The remaining notes are on the crystal's structure and ground state.", "In r²SCAN+rVV10, a gap as narrow as this crystal's is often half the real one, or less."]}, "run_times": {"this_property": ["Our DFT code, r²SCAN single point, 2 runs (2 atoms): 3 s (8×8×8 k-mesh) and 7 s (5×5×5 k-mesh) on 4 vCPUs (Intel Xeon).", "Our DFT code, r²SCAN single point with band energies, 4 runs (2 atoms, 7×7×7 k-mesh): from 4 s (bands at 4 k-points) to 12 s (bands at 2 k-points) on 4 vCPUs (Intel Xeon), summing to 30 s.", "Our DFT code, HSE06 single point (2 atoms, 6×6×6 k-mesh): 5 s on 16 vCPUs (Intel Xeon).", "Our DFT code, HSE06 single point with band energies, 3 runs (2 atoms, 6×6×6 k-mesh, bands at 2 k-points): 9 to 46 s each on 16 vCPUs (Intel Xeon), summing to 65 s.", "Our DFT code, r²SCAN DFPT permittivity and Born charges with their ground state (2 atoms, 5×5×5 k-mesh): 37 s on 4 vCPUs (Intel Xeon).", "Our DFT code, r²SCAN DFPT Γ-point phonons with their ground state (2 atoms, 5×5×5 k-mesh): 40 s on 4 vCPUs (Intel Xeon).", "pydefect, finite-size charge corrections, 45 runs: 1 to 4 s each on 4 vCPUs, summing to 1.9 min.", "Its runs, timed or not, include those on the perfect crystal, and any on an element, but not those behind its hull of competing phases."]}}